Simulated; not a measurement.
{"series": "The ions of RuO2Clₙ, in the gas", "what_changes": "the number of Cl ligands, n", "about": "These values are gathered from the members' own records, and the series may have further members that aren't given here. A pair of members is compared in the methods that have both. The methods disagree on it if two put it in opposite orders, each by more than any stated margin, and it's otherwise too close to tell if one is within that margin. Signs are counted likewise. A percentage is null where the mean size is within the margin. Agreement between methods doesn't show that they're right.", "quantities": [{"quantity": "the vertical ionisation energy, in eV", "methods_and_checks": ["Single points in PySCF, in a triple-zeta basis with diffuse functions (quadruple zeta for CCSD(T)), on ωB97X-D3(BJ) structures, with a shared spin–orbit shift and, unless the value is vertical, zero-point energy. A member may never have been made. The check that follows covers only the members that are marked as within it. On 24 measured vertical ionisation energies of transition metals' compounds (d⁰ and d¹⁰ halides and oxides, metallocenes and two carbonyls), ωB97M-V is off by a mean of 0.22 eV (2.3%), which passes the limit of 5% that was set beforehand, as do its trends."], "members": [{"member": "RuO2", "note": "It's within the check. ωB97M-V is 0.46 eV from CCSD(T) for this value, so the main value is unsure.", "ωB97M-V": 10.41, "PBE0-D3(BJ)": 10.18, "r²SCAN-D4": 9.78, "B2GP-PLYP-D3(BJ)": 9.78, "CCSD(T)": 9.96}, {"member": "RuO2Cl2", "note": "ωB97M-V is 0.40 eV from CCSD(T) for this value, so the main value is unsure. The double hybrid lies 0.66 eV outside the other functionals' range for this value. Either side may be wrong, as where one determinant describes a species badly. Its own record has more doubts.", "ωB97M-V": 10.66, "PBE0-D3(BJ)": 10.31, "r²SCAN-D4": 9.89, "B2GP-PLYP-D3(BJ)": 11.31, "CCSD(T)": 10.26}], "agreement": {"margin": 0.05, "all methods": {"on_each_member's_sign": {"agree": 2, "disagree": 0}, "on_each_pair's_order": {"agree": 1, "disagree": 0}}, "PBE0-D3(BJ) against ωB97M-V": {"on_each_member's_sign": {"agree": 2, "disagree": 0}, "on_each_pair's_order": {"agree": 1, "disagree": 0}, "mean_difference": -0.29, "mean_absolute_difference_as_percent_of_the_mean_size": 2.8, "mean_absolute_difference_in_changes_between_members_as_percent_of_their_mean_size": 48.0}, "r²SCAN-D4 against ωB97M-V": {"on_each_member's_sign": {"agree": 2, "disagree": 0}, "on_each_pair's_order": {"agree": 1, "disagree": 0}, "mean_difference": -0.7, "mean_absolute_difference_as_percent_of_the_mean_size": 6.6, "mean_absolute_difference_in_changes_between_members_as_percent_of_their_mean_size": 56.0}, "B2GP-PLYP-D3(BJ) against ωB97M-V": {"on_each_member's_sign": {"agree": 2, "disagree": 0}, "on_each_pair's_order": {"agree": 1, "disagree": 0}, "mean_difference": 0.01, "mean_absolute_difference_as_percent_of_the_mean_size": 6.1, "mean_absolute_difference_in_changes_between_members_as_percent_of_their_mean_size": 512.0}, "CCSD(T) against ωB97M-V": {"on_each_member's_sign": {"agree": 2, "disagree": 0}, "on_each_pair's_order": {"agree": 1, "disagree": 0}, "mean_difference": -0.425, "mean_absolute_difference_as_percent_of_the_mean_size": 4.0, "mean_absolute_difference_in_changes_between_members_as_percent_of_their_mean_size": 20.0}}}, {"quantity": "the adiabatic ionisation energy, in eV", "methods_and_checks": ["Single points in PySCF, in a triple-zeta basis with diffuse functions (quadruple zeta for CCSD(T)), on ωB97X-D3(BJ) structures, with a shared spin–orbit shift and, unless the value is vertical, zero-point energy. A member may never have been made. Each ion has the lowest form that any start reached. Other isomers weren't searched for, and may lie lower. The check that follows covers only the members that are marked as within it. On 23 measured adiabatic ionisation energies of transition metals' compounds (small oxides, carbonyls, Cp compounds and three monofluorides), ωB97M-V is off by a mean of 0.22 eV (2.9%), which passes the limit of 5% that was set beforehand, as do its trends."], "members": [{"member": "RuO2", "note": "In B2GP-PLYP-D3(BJ) the adiabatic ionisation energy is above the vertical one, by up to 0.32 eV in electronic energy, which a method's own lowest structures and states couldn't give. These are single points on ωB97X-D3(BJ)'s, so at least one of the two values is poor there.", "ωB97M-V": 10.07, "PBE0-D3(BJ)": 9.89, "r²SCAN-D4": 9.55, "B2GP-PLYP-D3(BJ)": 10.09, "CCSD(T)": 9.83}, {"member": "RuO2Cl2", "note": "In the reference determinant of B2GP-PLYP-D3(BJ), RuO2Cl2⁺ is a mixture of spins (⟨S²⟩ is 1.36, against 0.75 for a pure doublet), which makes B2GP-PLYP-D3(BJ) less sure.", "ωB97M-V": 10.45, "PBE0-D3(BJ)": 10.1, "r²SCAN-D4": 9.74, "B2GP-PLYP-D3(BJ)": 11.02, "CCSD(T)": 10.16}], "agreement": {"margin": 0.05, "all methods": {"on_each_member's_sign": {"agree": 2, "disagree": 0}, "on_each_pair's_order": {"agree": 1, "disagree": 0}}, "PBE0-D3(BJ) against ωB97M-V": {"on_each_member's_sign": {"agree": 2, "disagree": 0}, "on_each_pair's_order": {"agree": 1, "disagree": 0}, "mean_difference": -0.265, "mean_absolute_difference_as_percent_of_the_mean_size": 2.6, "mean_absolute_difference_in_changes_between_members_as_percent_of_their_mean_size": 44.7}, "r²SCAN-D4 against ωB97M-V": {"on_each_member's_sign": {"agree": 2, "disagree": 0}, "on_each_pair's_order": {"agree": 1, "disagree": 0}, "mean_difference": -0.615, "mean_absolute_difference_as_percent_of_the_mean_size": 6.0, "mean_absolute_difference_in_changes_between_members_as_percent_of_their_mean_size": 50.0}, "B2GP-PLYP-D3(BJ) against ωB97M-V": {"on_each_member's_sign": {"agree": 2, "disagree": 0}, "on_each_pair's_order": {"agree": 1, "disagree": 0}, "mean_difference": 0.295, "mean_absolute_difference_as_percent_of_the_mean_size": 2.9, "mean_absolute_difference_in_changes_between_members_as_percent_of_their_mean_size": 144.7}, "CCSD(T) against ωB97M-V": {"on_each_member's_sign": {"agree": 2, "disagree": 0}, "on_each_pair's_order": {"agree": 1, "disagree": 0}, "mean_difference": -0.265, "mean_absolute_difference_as_percent_of_the_mean_size": 2.6, "mean_absolute_difference_in_changes_between_members_as_percent_of_their_mean_size": 13.2}}}, {"quantity": "the adiabatic electron affinity, in eV", "methods_and_checks": ["Single points in PySCF, in a triple-zeta basis with diffuse functions (quadruple zeta for CCSD(T)), on ωB97X-D3(BJ) structures, with a shared spin–orbit shift and, unless the value is vertical, zero-point energy. A member may never have been made. Each ion has the lowest form that any start reached. Other isomers weren't searched for, and may lie lower. The check that follows covers only the members that are marked as within it. On 36 measured adiabatic electron affinities of transition metals' compounds (mostly oxides and carbonyls, with only two halides), ωB97M-V is off by a mean of 0.20 eV (9.8%), which passes the limit of 12% that was set beforehand, as do its trends."], "members": [{"member": "RuO2", "ωB97M-V": 2.26, "PBE0-D3(BJ)": 2.28, "r²SCAN-D4": 2.37, "B2GP-PLYP-D3(BJ)": 2.12, "CCSD(T)": 2.27}, {"member": "RuO2Cl2", "ωB97M-V": 3.67, "PBE0-D3(BJ)": 3.51, "r²SCAN-D4": 3.33, "B2GP-PLYP-D3(BJ)": 3.01, "CCSD(T)": 3.35}], "agreement": {"margin": 0.05, "all methods": {"on_each_member's_sign": {"agree": 2, "disagree": 0}, "on_each_pair's_order": {"agree": 1, "disagree": 0}}, "PBE0-D3(BJ) against ωB97M-V": {"on_each_member's_sign": {"agree": 2, "disagree": 0}, "on_each_pair's_order": {"agree": 1, "disagree": 0}, "mean_difference": -0.07, "mean_absolute_difference_as_percent_of_the_mean_size": 3.0, "mean_absolute_difference_in_changes_between_members_as_percent_of_their_mean_size": 12.8}, "r²SCAN-D4 against ωB97M-V": {"on_each_member's_sign": {"agree": 2, "disagree": 0}, "on_each_pair's_order": {"agree": 1, "disagree": 0}, "mean_difference": -0.115, "mean_absolute_difference_as_percent_of_the_mean_size": 7.6, "mean_absolute_difference_in_changes_between_members_as_percent_of_their_mean_size": 31.9}, "B2GP-PLYP-D3(BJ) against ωB97M-V": {"on_each_member's_sign": {"agree": 2, "disagree": 0}, "on_each_pair's_order": {"agree": 1, "disagree": 0}, "mean_difference": -0.4, "mean_absolute_difference_as_percent_of_the_mean_size": 13.5, "mean_absolute_difference_in_changes_between_members_as_percent_of_their_mean_size": 36.9}, "CCSD(T) against ωB97M-V": {"on_each_member's_sign": {"agree": 2, "disagree": 0}, "on_each_pair's_order": {"agree": 1, "disagree": 0}, "mean_difference": -0.155, "mean_absolute_difference_as_percent_of_the_mean_size": 5.6, "mean_absolute_difference_in_changes_between_members_as_percent_of_their_mean_size": 23.4}}}, {"quantity": "the peak of the total cross section for ionisation by electrons, in Å²", "methods_and_checks": ["The binary-encounter-Bethe (BEB) model, on PySCF's Hartree–Fock orbitals with its threshold moved to DFT's ionisation energy, or on G₀W₀'s levels from ωB97X-D3(BJ). Both have core potentials beyond Ne. On 1 measured peak cross section of a transition metal's compound, BEB on Hartree–Fock's levels is off by 0.30 Å² (2.0%), but that is too few to judge."], "members": [{"member": "RuO2", "BEB on Hartree–Fock's levels": 7.18, "BEB on G₀W₀'s levels": 8.67}, {"member": "RuO2Cl2", "BEB on Hartree–Fock's levels": 11.8, "BEB on G₀W₀'s levels": 14.0}], "agreement": {"BEB on G₀W₀'s levels against BEB on Hartree–Fock's levels": {"on_each_member's_sign": {"agree": 2, "disagree": 0}, "on_each_pair's_order": {"agree": 1, "disagree": 0}, "mean_difference": 1.84, "mean_absolute_difference_as_percent_of_the_mean_size": 19.4, "mean_absolute_difference_in_changes_between_members_as_percent_of_their_mean_size": 15.4}}}, {"quantity": "the mean static electronic polarisability, in Å³", "methods_and_checks": ["ωB97M-V without its VV10 term, in PySCF, with all electrons in x2c-TZVPPall and diffuse functions. The polarisability is the electronic part alone, from the dipole in small static fields. The check that follows covers only the members that are marked as within it. On 16 measured polarisabilities (of hydrides, halides, three metallocenes and OsO4), ωB97M-V is off by a mean of 0.31 Å³ (3.6%), which passes the limit of 6% that was set beforehand, as do its trends."], "members": [{"member": "RuO2", "note": "It's within the check.", "ωB97M-V": 5.69}, {"member": "RuO2Cl2", "ωB97M-V": 10.7}]}]}